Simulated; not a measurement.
{"material": "amorphous Hf₀.₇Ta₀.₃O₂.₁₅ on 4H-SiC", "family": "amorphous insulators on GaN and silicon carbide", "design": {"channel": "4H-SiC", "host": "Hf", "guest": "Ta", "share": 0.3, "nitrogen": 0}, "what": "one periodic stack of amorphous Hf₀.₇Ta₀.₃O₂.₁₅ and 4H-SiC(0001), with two interfaces", "formula": "Hf19Ta8C120H24O70Si120", "method": "Quenched from the melt with the learned potential PET-MAD, and partly relaxed in r²SCAN with the channel's inner planes held. The barriers use this stack's line-up, HSE06 edges for the channel, and dielectric-dependent PBE0 edges for the vibrating glass. The channel is two mirrored halves, whose backs are capped with hydrogen and face each other across a gap.", "check_against_measurements": {"summary": "Barriers for holes were compared with 18 photoemission values from three groups, mostly of simple oxides on GaN. A change of insulator within one group's values was 0.63 eV off, against 1.03 eV for predicting no change, but among the metal oxides alone it was hardly better than predicting no change. Barriers for electrons failed the same check (1.6 eV off, no better than no change), and oxynitrides, the interface's own dipole and the other properties are unchecked.", "properties": {"barrier for holes": {"bar": "missed, with an error in a change of 0.63 eV, where 0.5 was allowed and predicting no change gives 1.03", "least_change_taken_as_resolved": "0.65 eV"}}, "failed": {"barrier for electrons": "an error in a change of 1.63 eV, against a bar of 0.50 and 1.60 for predicting no change"}}, "known_limit": "Against 12 measured cases on GaN and SiC, ten of this method's conduction edges were within about 0.8 eV, as often high as low. MgO's was about 3 eV too low, and that of an oxide of Al and Ti 1.5 eV too high. So a change in the barrier for electrons between insulators was no better than predicting none.", "caveats": ["By our own rule, a cell is partly crystallised if its cations' strongest Bragg peak is over half a perfect crystal's. Glassy ones have 0.15 to 0.4 of it, and some lie between.", "The hybrid's gaps of these glasses can miss those of real films by about 2 eV either way. Silica's is 9.9 eV against a measured 8.9 (Afanas'ev and Stesmans, 2000), and MgO's barriers on GaN are 2.3 eV for holes and 0.1 for electrons, against a measured 1.2 and 2.8 (Supardan and colleagues, 2019)."], "against_photoemission": "This very pair wasn't compared. In the check's HfO₂ on 4H-SiC, the insulator's conduction edge over the channel's valence edge is 0.23 eV above one group's measured value, and the barrier for holes is 0.57 eV above one group's measured value. This design may miss by another amount.", "quench_ps": 13.8, "partly_crystallised": false, "strongest_bragg_peak_of_the_cations": 0.357, "barriers_ev": {"electrons": 0.464, "holes": 2.152}, "r2scan_gap_at_one_k_point_ev": 2.788, "largest_force_left_ev_angstrom": 0.103, "structure_from_learned_potential": {"lattice_angstrom": [[9.228, 5.328, 0.0], [-9.228, 5.328, 0.0], [0.0, 0.0, 44.049]], "sites_fractional": [["Si", 0.0069, 0.5027, 0.6245], ["Si", 0.1668, 0.8383, 0.624], ["Si", 0.0004, 0.006, 0.6214], ["Si", 0.1676, 0.3347, 0.6195], ["Si", 0.3367, 0.6708, 0.6224], ["Si", 0.333, 0.1695, 0.6208], ["Si", 0.5022, 0.5037, 0.6215], ["Si", 0.6688, 0.8404, 0.6224], ["Si", 0.4985, 0.003, 0.6233], ["Si", 0.6633, 0.3377, 0.6242], ["Si", 0.8369, 0.6729, 0.623], ["Si", 0.8344, 0.1744, 0.6207], ["C", 0.1686, 0.6719, 0.6093], ["C", 0.3324, 0.0017, 0.6081], ["C", 0.1668, 0.1683, 0.6067], ["C", 0.3351, 0.5037, 0.6074], ["C", 0.501, 0.8374, 0.6085], ["C", 0.4997, 0.336, 0.6074], ["C", 0.6695, 0.6719, 0.6086], ["C", 0.835, 0.0055, 0.6072], ["C", 0.6644, 0.1709, 0.6088], ["C", 0.8364, 0.5027, 0.6106], ["C", 0.002, 0.8386, 0.6084], ["C", 0.0024, 0.3384, 0.607], ["Si", 0.1668, 0.6677, 0.5658], ["Si", 0.333, 0.9997, 0.5652], ["Si", 0.1664, 0.1665, 0.5643], ["Si", 0.3338, 0.5009, 0.5647], ["Si", 0.5, 0.8341, 0.5654], ["Si", 0.5002, 0.3336, 0.5649], ["Si", 0.6674, 0.6677, 0.5653], ["Si", 0.8336, 0.0006, 0.5648], ["Si", 0.6656, 0.1674, 0.5655], ["Si", 0.8339, 0.5002, 0.5662], ["Si", 0.0005, 0.8342, 0.5653], ["Si", 0.0003, 0.3346, 0.5646], ["C", 0.1667, 0.5, 0.5508], ["C", 0.3333, 0.8333, 0.5508], ["C", 0.1667, 1.0, 0.5508], ["C", 0.3333, 0.3333, 0.5508], ["C", 0.5, 0.6667, 0.5508], ["C", 0.5, 0.1667, 0.5508], ["C", 0.6667, 0.5, 0.5508], ["C", 0.8333, 0.8333, 0.5508], ["C", 0.6667, 1.0, 0.5508], ["C", 0.8333, 0.3333, 0.5508], ["C", 0.0, 0.6667, 0.5508], ["C", 0.0, 0.1667, 0.5508], ["Si", 0.1667, 0.5, 0.5078], ["Si", 0.3333, 0.8333, 0.5078], ["Si", 0.1667, 1.0, 0.5078], ["Si", 0.3333, 0.3333, 0.5078], ["Si", 0.5, 0.6667, 0.5078], ["Si", 0.5, 0.1667, 0.5078], ["Si", 0.6667, 0.5, 0.5078], ["Si", 0.8333, 0.8333, 0.5078], ["Si", 0.6667, 1.0, 0.5078], ["Si", 0.8333, 0.3333, 0.5078], ["Si", 0.0, 0.6667, 0.5078], ["Si", 0.0, 0.1667, 0.5078], ["C", 0.1667, 0.6667, 0.4935], ["C", 0.3333, 0.0, 0.4935], ["C", 0.1667, 0.1667, 0.4935], ["C", 0.3333, 0.5, 0.4935], ["C", 0.5, 0.8333, 0.4935], ["C", 0.5, 0.3333, 0.4935], ["C", 0.6667, 0.6667, 0.4935], ["C", 0.8333, 0.0, 0.4935], ["C", 0.6667, 0.1667, 0.4935], ["C", 0.8333, 0.5, 0.4935], ["C", 0.0, 0.8333, 0.4935], ["C", 0.0, 0.3333, 0.4935], ["Si", 0.1667, 0.6667, 0.4506], ["Si", 0.3333, 0.0, 0.4506], ["Si", 0.1667, 0.1667, 0.4506], ["Si", 0.3333, 0.5, 0.4506], ["Si", 0.5, 0.8333, 0.4506], ["Si", 0.5, 0.3333, 0.4506], ["Si", 0.6667, 0.6667, 0.4506], ["Si", 0.8333, 0.0, 0.4506], ["Si", 0.6667, 0.1667, 0.4506], ["Si", 0.8333, 0.5, 0.4506], ["Si", 0.0, 0.8333, 0.4506], ["Si", 0.0, 0.3333, 0.4506], ["C", 1.0, 0.5, 0.4365], ["C", 0.1667, 0.8333, 0.4365], ["C", 0.0, 0.0, 0.4365], ["C", 0.1667, 0.3333, 0.4365], ["C", 0.3333, 0.6667, 0.4365], ["C", 0.3333, 0.1667, 0.4365], ["C", 0.5, 0.5, 0.4365], ["C", 0.6667, 0.8333, 0.4365], ["C", 0.5, 1.0, 0.4365], ["C", 0.6667, 0.3333, 0.4365], ["C", 0.8333, 0.6667, 0.4365], ["C", 0.8333, 0.1667, 0.4365], ["Si", 1.0, 0.5, 0.3935], ["Si", 0.1667, 0.8333, 0.3935], ["Si", 0.0, 0.0, 0.3935], ["Si", 0.1667, 0.3333, 0.3935], ["Si", 0.3333, 0.6667, 0.3935], ["Si", 0.3333, 0.1667, 0.3935], ["Si", 0.5, 0.5, 0.3935], ["Si", 0.6667, 0.8333, 0.3935], ["Si", 0.5, 1.0, 0.3935], ["Si", 0.6667, 0.3333, 0.3935], ["Si", 0.8333, 0.6667, 0.3935], ["Si", 0.8333, 0.1667, 0.3935], ["C", 0.1667, 0.6667, 0.3792], ["C", 0.3333, 0.0, 0.3792], ["C", 0.1667, 0.1667, 0.3792], ["C", 0.3333, 0.5, 0.3792], ["C", 0.5, 0.8333, 0.3792], ["C", 0.5, 0.3333, 0.3792], ["C", 0.6667, 0.6667, 0.3792], ["C", 0.8333, 0.0, 0.3792], ["C", 0.6667, 0.1667, 0.3792], ["C", 0.8333, 0.5, 0.3792], ["C", 0.0, 0.8333, 0.3792], ["C", 0.0, 0.3333, 0.3792], ["H", 0.1667, 0.6667, 0.3549], ["H", 0.3333, 0.0, 0.3549], ["H", 0.1667, 0.1667, 0.3549], ["H", 0.3333, 0.5, 0.3549], ["H", 0.5, 0.8333, 0.3549], ["H", 0.5, 0.3333, 0.3549], ["H", 0.6667, 0.6667, 0.3549], ["H", 0.8333, 0.0, 0.3549], ["H", 0.6667, 0.1667, 0.3549], ["H", 0.8333, 0.5, 0.3549], ["H", 0.0, 0.8333, 0.3549], ["H", 0.0, 0.3333, 0.3549], ["Si", 0.0006, 0.5007, 0.9993], ["Si", 0.1681, 0.8315, 0.9989], ["Si", 0.0028, 0.0023, 0.9987], ["Si", 0.1684, 0.3366, 0.999], ["Si", 0.3328, 0.6662, 0.003], ["Si", 0.3331, 0.1631, 0.0002], ["Si", 0.4973, 0.4982, 0.9991], ["Si", 0.6669, 0.83, 0.0004], ["Si", 0.4995, 0.9981, 0.9998], ["Si", 0.6681, 0.3328, 0.0003], ["Si", 0.833, 0.6639, 0.9986], ["Si", 0.8327, 0.166, 0.0001], ["C", 0.1649, 0.6666, 0.0149], ["C", 0.3326, 0.9972, 0.0144], ["C", 0.168, 0.1684, 0.0134], ["C", 0.3327, 0.4985, 0.0148], ["C", 0.5028, 0.8341, 0.0147], ["C", 0.4991, 0.3318, 0.0137], ["C", 0.6665, 0.6636, 0.0135], ["C", 0.8346, 0.9987, 0.0135], ["C", 0.666, 0.1647, 0.0142], ["C", 0.8339, 0.4996, 0.0142], ["C", 0.001, 0.8338, 0.0126], ["C", 0.0008, 0.3336, 0.0136], ["Si", 0.1657, 0.6668, 0.0574], ["Si", 0.333, 0.9993, 0.0571], ["Si", 0.1668, 0.1671, 0.0568], ["Si", 0.3329, 0.499, 0.0573], ["Si", 0.501, 0.834, 0.0574], ["Si", 0.4997, 0.3331, 0.0568], ["Si", 0.6666, 0.6658, 0.0567], ["Si", 0.8337, 0.9997, 0.0568], ["Si", 0.6665, 0.1663, 0.057], ["Si", 0.8335, 0.5001, 0.0569], ["Si", 0.0003, 0.8335, 0.0564], ["Si", 0.0004, 0.3337, 0.0568], ["C", 0.1667, 0.5, 0.0713], ["C", 0.3333, 0.8333, 0.0713], ["C", 0.1667, 1.0, 0.0713], ["C", 0.3333, 0.3333, 0.0713], ["C", 0.5, 0.6667, 0.0713], ["C", 0.5, 0.1667, 0.0713], ["C", 0.6667, 0.5, 0.0713], ["C", 0.8333, 0.8333, 0.0713], ["C", 0.6667, 1.0, 0.0713], ["C", 0.8333, 0.3333, 0.0713], ["C", 0.0, 0.6667, 0.0713], ["C", 0.0, 0.1667, 0.0713], ["Si", 0.1667, 0.5, 0.1143], ["Si", 0.3333, 0.8333, 0.1143], ["Si", 0.1667, 1.0, 0.1143], ["Si", 0.3333, 0.3333, 0.1143], ["Si", 0.5, 0.6667, 0.1143], ["Si", 0.5, 0.1667, 0.1143], ["Si", 0.6667, 0.5, 0.1143], ["Si", 0.8333, 0.8333, 0.1143], ["Si", 0.6667, 1.0, 0.1143], ["Si", 0.8333, 0.3333, 0.1143], ["Si", 0.0, 0.6667, 0.1143], ["Si", 0.0, 0.1667, 0.1143], ["C", 0.1667, 0.6667, 0.1286], ["C", 0.3333, 0.0, 0.1286], ["C", 0.1667, 0.1667, 0.1286], ["C", 0.3333, 0.5, 0.1286], ["C", 0.5, 0.8333, 0.1286], ["C", 0.5, 0.3333, 0.1286], ["C", 0.6667, 0.6667, 0.1286], ["C", 0.8333, 0.0, 0.1286], ["C", 0.6667, 0.1667, 0.1286], ["C", 0.8333, 0.5, 0.1286], ["C", 0.0, 0.8333, 0.1286], ["C", 0.0, 0.3333, 0.1286], ["Si", 0.1667, 0.6667, 0.1715], ["Si", 0.3333, 0.0, 0.1715], ["Si", 0.1667, 0.1667, 0.1715], ["Si", 0.3333, 0.5, 0.1715], ["Si", 0.5, 0.8333, 0.1715], ["Si", 0.5, 0.3333, 0.1715], ["Si", 0.6667, 0.6667, 0.1715], ["Si", 0.8333, 0.0, 0.1715], ["Si", 0.6667, 0.1667, 0.1715], ["Si", 0.8333, 0.5, 0.1715], ["Si", 0.0, 0.8333, 0.1715], ["Si", 0.0, 0.3333, 0.1715], ["C", 1.0, 0.5, 0.1857], ["C", 0.1667, 0.8333, 0.1857], ["C", 0.0, 0.0, 0.1857], ["C", 0.1667, 0.3333, 0.1857], ["C", 0.3333, 0.6667, 0.1857], ["C", 0.3333, 0.1667, 0.1857], ["C", 0.5, 0.5, 0.1857], ["C", 0.6667, 0.8333, 0.1857], ["C", 0.5, 1.0, 0.1857], ["C", 0.6667, 0.3333, 0.1857], ["C", 0.8333, 0.6667, 0.1857], ["C", 0.8333, 0.1667, 0.1857], ["Si", 1.0, 0.5, 0.2286], ["Si", 0.1667, 0.8333, 0.2286], ["Si", 0.0, 0.0, 0.2286], ["Si", 0.1667, 0.3333, 0.2286], ["Si", 0.3333, 0.6667, 0.2286], ["Si", 0.3333, 0.1667, 0.2286], ["Si", 0.5, 0.5, 0.2286], ["Si", 0.6667, 0.8333, 0.2286], ["Si", 0.5, 1.0, 0.2286], ["Si", 0.6667, 0.3333, 0.2286], ["Si", 0.8333, 0.6667, 0.2286], ["Si", 0.8333, 0.1667, 0.2286], ["C", 0.1667, 0.6667, 0.243], ["C", 0.3333, 0.0, 0.243], ["C", 0.1667, 0.1667, 0.243], ["C", 0.3333, 0.5, 0.243], ["C", 0.5, 0.8333, 0.243], ["C", 0.5, 0.3333, 0.243], ["C", 0.6667, 0.6667, 0.243], ["C", 0.8333, 0.0, 0.243], ["C", 0.6667, 0.1667, 0.243], ["C", 0.8333, 0.5, 0.243], ["C", 0.0, 0.8333, 0.243], ["C", 0.0, 0.3333, 0.243], ["H", 0.1667, 0.6667, 0.2673], ["H", 0.3333, 0.0, 0.2673], ["H", 0.1667, 0.1667, 0.2673], ["H", 0.3333, 0.5, 0.2673], ["H", 0.5, 0.8333, 0.2673], ["H", 0.5, 0.3333, 0.2673], ["H", 0.6667, 0.6667, 0.2673], ["H", 0.8333, 0.0, 0.2673], ["H", 0.6667, 0.1667, 0.2673], ["H", 0.8333, 0.5, 0.2673], ["H", 0.0, 0.8333, 0.2673], ["H", 0.0, 0.3333, 0.2673], ["Ta", 0.3328, 0.7294, 0.7505], ["O", 0.0378, 0.4991, 0.6612], ["O", 0.9697, 0.4438, 0.8349], ["O", 0.2053, 0.668, 0.7856], ["O", 0.0259, 0.213, 0.7093], ["O", 0.8654, 0.5095, 0.7782], ["O", 0.9563, 0.6941, 0.7223], ["O", 0.4553, 0.3106, 0.9152], ["O", 0.1534, 0.9972, 0.7068], ["O", 0.1693, 0.2048, 0.9134], ["Hf", 0.5178, 0.0081, 0.8733], ["Ta", 0.9747, 0.8179, 0.6923], ["O", 0.5456, 0.903, 0.9103], ["O", 0.0286, 0.0799, 0.7664], ["O", 0.0201, 0.8209, 0.9119], ["Ta", 0.5303, 0.389, 0.6905], ["O", 0.265, 0.5778, 0.8419], ["Hf", 0.8242, 0.0291, 0.6836], ["O", 0.0018, 0.0186, 0.6599], ["O", 0.34, 0.3811, 0.7036], ["O", 0.8571, 0.0029, 0.9101], ["O", 0.8383, 0.1652, 0.9631], ["O", 0.4201, 0.2749, 0.8345], ["Hf", 0.1862, 0.1903, 0.6898], ["O", 0.5358, 0.8448, 0.8527], ["Hf", 0.6689, 0.8714, 0.7485], ["O", 0.1686, 0.3398, 0.9608], ["O", 0.0335, 0.3575, 0.7808], ["O", 0.7699, 0.785, 0.7694], ["O", 0.4878, 0.72, 0.7303], ["O", 0.6643, 0.3244, 0.9635], ["Ta", 0.4766, 0.4384, 0.8097], ["O", 0.0187, 0.0196, 0.9608], ["Hf", 0.959, 0.6233, 0.932], ["O", 0.6411, 0.1998, 0.8963], ["Hf", 0.0218, 0.6273, 0.8054], ["O", 0.1731, 0.8297, 0.9605], ["O", 0.3379, 0.8798, 0.7283], ["O", 0.9625, 0.3045, 0.8993], ["O", 0.323, 0.167, 0.6583], ["O", 0.1623, 0.8503, 0.6621], ["Hf", 0.3469, 0.0009, 0.6917], ["O", 0.6427, 0.6991, 0.8943], ["O", 0.1408, 0.0536, 0.8233], ["O", 0.8325, 0.9291, 0.8251], ["O", 0.0873, 0.2552, 0.8434], ["Hf", 0.7879, 0.6124, 0.7551], ["O", 0.6834, 0.1243, 0.8429], ["Ta", 0.9844, 0.9507, 0.7993], ["O", 0.3289, 0.1456, 0.9625], ["O", 0.1679, 0.6998, 0.9042], ["O", 0.1744, 0.0226, 0.8813], ["O", 0.8568, 0.6943, 0.66], ["Hf", 0.8383, 0.338, 0.8737], ["Hf", 0.3426, 0.7955, 0.9338], ["Hf", 0.5224, 0.1919, 0.9339], ["O", 0.0213, 0.7258, 0.8457], ["O", 0.9998, 0.7894, 0.7867], ["O", 0.2005, 0.5709, 0.7265], ["O", 0.1688, 0.327, 0.657], ["O", 0.4806, 0.4936, 0.9625], ["Hf", 0.6664, 0.9566, 0.8172], ["O", 0.7498, 0.0566, 0.7229], ["O", 0.3301, 0.6725, 0.9667], ["O", 0.0031, 0.5106, 0.9623], ["O", 0.8453, 0.8712, 0.7093], ["Hf", 0.1983, 0.5005, 0.6846], ["O", 0.7719, 0.0615, 0.7788], ["Hf", 0.4414, 0.6291, 0.8684], ["Hf", 0.1671, 0.0172, 0.9303], ["O", 0.8382, 0.1827, 0.6573], ["Hf", 0.9422, 0.1943, 0.7529], ["O", 0.5102, 0.5022, 0.6582], ["O", 0.3366, 0.6586, 0.6597], ["O", 0.6672, 0.8219, 0.9627], ["O", 0.3457, 0.4146, 0.8773], ["Hf", 0.349, 0.4153, 0.9267], ["Hf", 0.2375, 0.2085, 0.8599], ["O", 0.6426, 0.3465, 0.661], ["O", 0.2989, 0.4159, 0.7975], ["Ta", 0.684, 0.8455, 0.9205], ["O", 0.5567, 0.6002, 0.8336], ["O", 0.5965, 0.4715, 0.7774], ["O", 0.3253, 0.9162, 0.8534], ["O", 0.6635, 0.5156, 0.7174], ["O", 0.4498, 0.1994, 0.7088], ["O", 0.6804, 0.8647, 0.659], ["O", 0.48, 0.0003, 0.6603], ["Ta", 0.1506, 0.8308, 0.8754], ["Ta", 0.1345, 0.4132, 0.8195], ["O", 0.8532, 0.4981, 0.8972], ["O", 0.8385, 0.659, 0.9615], ["O", 0.515, 0.8406, 0.7813], ["O", 0.3744, 0.6193, 0.913], ["O", 0.4876, 0.9932, 0.9624], ["Hf", 0.9848, 0.1949, 0.9323], ["O", 0.3539, 0.9895, 0.9126]]}, "structure_after_r2scan": {"lattice_angstrom": [[9.228, 5.328, 0.0], [-9.228, 5.328, 0.0], [0.0, 0.0, 44.049]], "sites_fractional": [["Si", 0.0002, 0.5002, 0.6228], ["Si", 0.1655, 0.8355, 0.6234], ["Si", 0.9995, 0.0033, 0.6211], ["Si", 0.1681, 0.3339, 0.62], ["Si", 0.3315, 0.6646, 0.623], ["Si", 0.3336, 0.1672, 0.6215], ["Si", 0.5012, 0.4989, 0.6226], ["Si", 0.6656, 0.8355, 0.6222], ["Si", 0.4971, 0.9988, 0.6231], ["Si", 0.6636, 0.334, 0.623], ["Si", 0.8356, 0.6704, 0.6227], ["Si", 0.8334, 0.1709, 0.6207], ["C", 0.1661, 0.6688, 0.609], ["C", 0.3318, 0.9998, 0.6083], ["C", 0.167, 0.1671, 0.6074], ["C", 0.3352, 0.5012, 0.6079], ["C", 0.4975, 0.8323, 0.6087], ["C", 0.4988, 0.3329, 0.6074], ["C", 0.6674, 0.6682, 0.6089], ["C", 0.833, 0.0019, 0.6073], ["C", 0.6641, 0.1672, 0.6085], ["C", 0.8334, 0.501, 0.6093], ["C", 0.0009, 0.8364, 0.6081], ["C", 0.0017, 0.3361, 0.6072], ["Si", 0.1666, 0.6673, 0.5656], ["Si", 0.3329, 0.9997, 0.5652], ["Si", 0.1668, 0.1665, 0.5646], ["Si", 0.3341, 0.5005, 0.565], ["Si", 0.4992, 0.8329, 0.5654], ["Si", 0.4997, 0.333, 0.565], ["Si", 0.6668, 0.6668, 0.5655], ["Si", 0.8332, 0.0, 0.5648], ["Si", 0.6655, 0.1665, 0.5654], ["Si", 0.8333, 0.5, 0.5656], ["Si", 0.0003, 0.8339, 0.5651], ["Si", 0.0003, 0.3341, 0.5647], ["C", 0.1667, 0.5, 0.5508], ["C", 0.3333, 0.8333, 0.5508], ["C", 0.1667, 1.0, 0.5508], ["C", 0.3333, 0.3333, 0.5508], ["C", 0.5, 0.6667, 0.5508], ["C", 0.5, 0.1667, 0.5508], ["C", 0.6667, 0.5, 0.5508], ["C", 0.8333, 0.8333, 0.5508], ["C", 0.6667, 1.0, 0.5508], ["C", 0.8333, 0.3333, 0.5508], ["C", 0.0, 0.6667, 0.5508], ["C", 0.0, 0.1667, 0.5508], ["Si", 0.1667, 0.5, 0.5078], ["Si", 0.3333, 0.8333, 0.5078], ["Si", 0.1667, 1.0, 0.5078], ["Si", 0.3333, 0.3333, 0.5078], ["Si", 0.5, 0.6667, 0.5078], ["Si", 0.5, 0.1667, 0.5078], ["Si", 0.6667, 0.5, 0.5078], ["Si", 0.8333, 0.8333, 0.5078], ["Si", 0.6667, 1.0, 0.5078], ["Si", 0.8333, 0.3333, 0.5078], ["Si", 0.0, 0.6667, 0.5078], ["Si", 0.0, 0.1667, 0.5078], ["C", 0.1667, 0.6667, 0.4935], ["C", 0.3333, 0.0, 0.4935], ["C", 0.1667, 0.1667, 0.4935], ["C", 0.3333, 0.5, 0.4935], ["C", 0.5, 0.8333, 0.4935], ["C", 0.5, 0.3333, 0.4935], ["C", 0.6667, 0.6667, 0.4935], ["C", 0.8333, 0.0, 0.4935], ["C", 0.6667, 0.1667, 0.4935], ["C", 0.8333, 0.5, 0.4935], ["C", 0.0, 0.8333, 0.4935], ["C", 0.0, 0.3333, 0.4935], ["Si", 0.1667, 0.6667, 0.4506], ["Si", 0.3333, 0.0, 0.4506], ["Si", 0.1667, 0.1667, 0.4506], ["Si", 0.3333, 0.5, 0.4506], ["Si", 0.5, 0.8333, 0.4506], ["Si", 0.5, 0.3333, 0.4506], ["Si", 0.6667, 0.6667, 0.4506], ["Si", 0.8333, 0.0, 0.4506], ["Si", 0.6667, 0.1667, 0.4506], ["Si", 0.8333, 0.5, 0.4506], ["Si", 0.0, 0.8333, 0.4506], ["Si", 0.0, 0.3333, 0.4506], ["C", 1.0, 0.5, 0.4365], ["C", 0.1667, 0.8333, 0.4365], ["C", 0.0, 0.0, 0.4365], ["C", 0.1667, 0.3333, 0.4365], ["C", 0.3333, 0.6667, 0.4365], ["C", 0.3333, 0.1667, 0.4365], ["C", 0.5, 0.5, 0.4365], ["C", 0.6667, 0.8333, 0.4365], ["C", 0.5, 1.0, 0.4365], ["C", 0.6667, 0.3333, 0.4365], ["C", 0.8333, 0.6667, 0.4365], ["C", 0.8333, 0.1667, 0.4365], ["Si", 1.0, 0.5, 0.3935], ["Si", 0.1667, 0.8333, 0.3935], ["Si", 0.0, 0.0, 0.3935], ["Si", 0.1667, 0.3333, 0.3935], ["Si", 0.3333, 0.6667, 0.3935], ["Si", 0.3333, 0.1667, 0.3935], ["Si", 0.5, 0.5, 0.3935], ["Si", 0.6667, 0.8333, 0.3935], ["Si", 0.5, 1.0, 0.3935], ["Si", 0.6667, 0.3333, 0.3935], ["Si", 0.8333, 0.6667, 0.3935], ["Si", 0.8333, 0.1667, 0.3935], ["C", 0.1667, 0.6667, 0.3792], ["C", 0.3333, 0.0, 0.3792], ["C", 0.1667, 0.1667, 0.3792], ["C", 0.3333, 0.5, 0.3792], ["C", 0.5, 0.8333, 0.3792], ["C", 0.5, 0.3333, 0.3792], ["C", 0.6667, 0.6667, 0.3792], ["C", 0.8333, 0.0, 0.3792], ["C", 0.6667, 0.1667, 0.3792], ["C", 0.8333, 0.5, 0.3792], ["C", 0.0, 0.8333, 0.3792], ["C", 0.0, 0.3333, 0.3792], ["H", 0.1667, 0.6667, 0.3549], ["H", 0.3333, 0.0, 0.3549], ["H", 0.1667, 0.1667, 0.3549], ["H", 0.3333, 0.5, 0.3549], ["H", 0.5, 0.8333, 0.3549], ["H", 0.5, 0.3333, 0.3549], ["H", 0.6667, 0.6667, 0.3549], ["H", 0.8333, 0.0, 0.3549], ["H", 0.6667, 0.1667, 0.3549], ["H", 0.8333, 0.5, 0.3549], ["H", 0.0, 0.8333, 0.3549], ["H", 0.0, 0.3333, 0.3549], ["Si", 0.0002, 0.4999, 0.9995], ["Si", 0.1678, 0.8303, 0.9991], ["Si", 0.0028, 0.0017, 0.9987], ["Si", 0.1677, 0.3355, 0.9992], ["Si", 0.3324, 0.6654, 0.003], ["Si", 0.3326, 0.1621, 0.0006], ["Si", 0.4968, 0.4972, 0.9992], ["Si", 0.6662, 0.8294, 0.0005], ["Si", 0.499, 0.9976, 0.0001], ["Si", 0.6674, 0.3324, 0.0005], ["Si", 0.8327, 0.6638, 0.9987], ["Si", 0.832, 0.1652, 0.0002], ["C", 0.1648, 0.6655, 0.015], ["C", 0.3322, 0.9965, 0.0145], ["C", 0.1676, 0.1677, 0.0135], ["C", 0.3325, 0.4981, 0.0147], ["C", 0.5022, 0.8333, 0.0147], ["C", 0.4988, 0.3313, 0.0138], ["C", 0.666, 0.6631, 0.0134], ["C", 0.8342, 0.9981, 0.0134], ["C", 0.6659, 0.1645, 0.0143], ["C", 0.8335, 0.4992, 0.0141], ["C", 0.0007, 0.8333, 0.0125], ["C", 0.0002, 0.3329, 0.0136], ["Si", 0.1656, 0.6666, 0.0574], ["Si", 0.3329, 0.999, 0.0572], ["Si", 0.1668, 0.167, 0.0568], ["Si", 0.3328, 0.4989, 0.0573], ["Si", 0.5009, 0.8339, 0.0574], ["Si", 0.4996, 0.333, 0.0569], ["Si", 0.6665, 0.6656, 0.0567], ["Si", 0.8337, 0.9995, 0.0568], ["Si", 0.6664, 0.1661, 0.0571], ["Si", 0.8334, 0.4999, 0.0569], ["Si", 0.0003, 0.8334, 0.0564], ["Si", 0.0003, 0.3336, 0.0568], ["C", 0.1667, 0.5, 0.0713], ["C", 0.3333, 0.8333, 0.0713], ["C", 0.1667, 1.0, 0.0713], ["C", 0.3333, 0.3333, 0.0713], ["C", 0.5, 0.6667, 0.0713], ["C", 0.5, 0.1667, 0.0713], ["C", 0.6667, 0.5, 0.0713], ["C", 0.8333, 0.8333, 0.0713], ["C", 0.6667, 1.0, 0.0713], ["C", 0.8333, 0.3333, 0.0713], ["C", 0.0, 0.6667, 0.0713], ["C", 0.0, 0.1667, 0.0713], ["Si", 0.1667, 0.5, 0.1143], ["Si", 0.3333, 0.8333, 0.1143], ["Si", 0.1667, 1.0, 0.1143], ["Si", 0.3333, 0.3333, 0.1143], ["Si", 0.5, 0.6667, 0.1143], ["Si", 0.5, 0.1667, 0.1143], ["Si", 0.6667, 0.5, 0.1143], ["Si", 0.8333, 0.8333, 0.1143], ["Si", 0.6667, 1.0, 0.1143], ["Si", 0.8333, 0.3333, 0.1143], ["Si", 0.0, 0.6667, 0.1143], ["Si", 0.0, 0.1667, 0.1143], ["C", 0.1667, 0.6667, 0.1286], ["C", 0.3333, 0.0, 0.1286], ["C", 0.1667, 0.1667, 0.1286], ["C", 0.3333, 0.5, 0.1286], ["C", 0.5, 0.8333, 0.1286], ["C", 0.5, 0.3333, 0.1286], ["C", 0.6667, 0.6667, 0.1286], ["C", 0.8333, 0.0, 0.1286], ["C", 0.6667, 0.1667, 0.1286], ["C", 0.8333, 0.5, 0.1286], ["C", 0.0, 0.8333, 0.1286], ["C", 0.0, 0.3333, 0.1286], ["Si", 0.1667, 0.6667, 0.1715], ["Si", 0.3333, 0.0, 0.1715], ["Si", 0.1667, 0.1667, 0.1715], ["Si", 0.3333, 0.5, 0.1715], ["Si", 0.5, 0.8333, 0.1715], ["Si", 0.5, 0.3333, 0.1715], ["Si", 0.6667, 0.6667, 0.1715], ["Si", 0.8333, 0.0, 0.1715], ["Si", 0.6667, 0.1667, 0.1715], ["Si", 0.8333, 0.5, 0.1715], ["Si", 0.0, 0.8333, 0.1715], ["Si", 0.0, 0.3333, 0.1715], ["C", 1.0, 0.5, 0.1857], ["C", 0.1667, 0.8333, 0.1857], ["C", 0.0, 0.0, 0.1857], ["C", 0.1667, 0.3333, 0.1857], ["C", 0.3333, 0.6667, 0.1857], ["C", 0.3333, 0.1667, 0.1857], ["C", 0.5, 0.5, 0.1857], ["C", 0.6667, 0.8333, 0.1857], ["C", 0.5, 1.0, 0.1857], ["C", 0.6667, 0.3333, 0.1857], ["C", 0.8333, 0.6667, 0.1857], ["C", 0.8333, 0.1667, 0.1857], ["Si", 1.0, 0.5, 0.2286], ["Si", 0.1667, 0.8333, 0.2286], ["Si", 0.0, 0.0, 0.2286], ["Si", 0.1667, 0.3333, 0.2286], ["Si", 0.3333, 0.6667, 0.2286], ["Si", 0.3333, 0.1667, 0.2286], ["Si", 0.5, 0.5, 0.2286], ["Si", 0.6667, 0.8333, 0.2286], ["Si", 0.5, 1.0, 0.2286], ["Si", 0.6667, 0.3333, 0.2286], ["Si", 0.8333, 0.6667, 0.2286], ["Si", 0.8333, 0.1667, 0.2286], ["C", 0.1667, 0.6667, 0.243], ["C", 0.3333, 0.0, 0.243], ["C", 0.1667, 0.1667, 0.243], ["C", 0.3333, 0.5, 0.243], ["C", 0.5, 0.8333, 0.243], ["C", 0.5, 0.3333, 0.243], ["C", 0.6667, 0.6667, 0.243], ["C", 0.8333, 0.0, 0.243], ["C", 0.6667, 0.1667, 0.243], ["C", 0.8333, 0.5, 0.243], ["C", 0.0, 0.8333, 0.243], ["C", 0.0, 0.3333, 0.243], ["H", 0.1667, 0.6667, 0.2673], ["H", 0.3333, 0.0, 0.2673], ["H", 0.1667, 0.1667, 0.2673], ["H", 0.3333, 0.5, 0.2673], ["H", 0.5, 0.8333, 0.2673], ["H", 0.5, 0.3333, 0.2673], ["H", 0.6667, 0.6667, 0.2673], ["H", 0.8333, 0.0, 0.2673], ["H", 0.6667, 0.1667, 0.2673], ["H", 0.8333, 0.5, 0.2673], ["H", 0.0, 0.8333, 0.2673], ["H", 0.0, 0.3333, 0.2673], ["Ta", 0.3194, 0.7126, 0.751], ["O", 0.0124, 0.4946, 0.6603], ["O", 0.9676, 0.4468, 0.8349], ["O", 0.1899, 0.6471, 0.7871], ["O", 0.0293, 0.2259, 0.7089], ["O", 0.8529, 0.5074, 0.7792], ["O", 0.9616, 0.6923, 0.7217], ["O", 0.4454, 0.2986, 0.9156], ["O", 0.1609, 0.997, 0.7063], ["O", 0.1645, 0.2039, 0.9129], ["Hf", 0.5173, 0.0061, 0.8737], ["Ta", 0.9814, 0.815, 0.6912], ["O", 0.5465, 0.9035, 0.911], ["O", 0.0244, 0.08, 0.7654], ["O", 0.0237, 0.8246, 0.9122], ["Ta", 0.5364, 0.3719, 0.6904], ["O", 0.2658, 0.5777, 0.843], ["Hf", 0.8189, 0.0169, 0.6827], ["O", 0.0015, 0.0145, 0.6595], ["O", 0.3519, 0.346, 0.7075], ["O", 0.8541, 0.9987, 0.9104], ["O", 0.8367, 0.1645, 0.9632], ["O", 0.4051, 0.2778, 0.8307], ["Hf", 0.1827, 0.1864, 0.6901], ["O", 0.5374, 0.8444, 0.8535], ["Hf", 0.6557, 0.8663, 0.7494], ["O", 0.1673, 0.3376, 0.9609], ["O", 0.0186, 0.3485, 0.7806], ["O", 0.7654, 0.7838, 0.7674], ["O", 0.4751, 0.7012, 0.7333], ["O", 0.6624, 0.3246, 0.9636], ["Ta", 0.4666, 0.4421, 0.806], ["O", 0.02, 0.0199, 0.9607], ["Hf", 0.9607, 0.625, 0.9326], ["O", 0.6405, 0.1992, 0.8966], ["Hf", 0.0108, 0.6259, 0.8059], ["O", 0.1724, 0.8263, 0.9608], ["O", 0.334, 0.8663, 0.7288], ["O", 0.9568, 0.298, 0.899], ["O", 0.3266, 0.1645, 0.6594], ["O", 0.1609, 0.8458, 0.6616], ["Hf", 0.3515, 0.9945, 0.6921], ["O", 0.642, 0.6938, 0.8944], ["O", 0.1277, 0.0497, 0.8231], ["O", 0.823, 0.9225, 0.8241], ["O", 0.0948, 0.2669, 0.8412], ["Hf", 0.7873, 0.612, 0.7535], ["O", 0.681, 0.1242, 0.8431], ["Ta", 0.9757, 0.9482, 0.7981], ["O", 0.3281, 0.1439, 0.963], ["O", 0.1674, 0.7, 0.9043], ["O", 0.179, 0.0259, 0.8806], ["O", 0.8573, 0.6904, 0.6597], ["Hf", 0.8358, 0.3372, 0.8739], ["Hf", 0.3414, 0.7948, 0.9342], ["Hf", 0.5227, 0.1884, 0.9346], ["O", 0.0171, 0.7285, 0.846], ["O", 0.9964, 0.7894, 0.7858], ["O", 0.1855, 0.5602, 0.7263], ["O", 0.1722, 0.3306, 0.6578], ["O", 0.4795, 0.4908, 0.9624], ["Hf", 0.6603, 0.9563, 0.8172], ["O", 0.7445, 0.0447, 0.722], ["O", 0.3302, 0.6715, 0.9666], ["O", 0.0024, 0.5101, 0.9624], ["O", 0.8554, 0.8713, 0.708], ["Hf", 0.1608, 0.4864, 0.6838], ["O", 0.7634, 0.0563, 0.7781], ["Hf", 0.4429, 0.6255, 0.8681], ["Hf", 0.1711, 0.0225, 0.9298], ["O", 0.8397, 0.1762, 0.6574], ["Hf", 0.9345, 0.1908, 0.7521], ["O", 0.5062, 0.4871, 0.6593], ["O", 0.3139, 0.6415, 0.6603], ["O", 0.6647, 0.8208, 0.9628], ["O", 0.3482, 0.4123, 0.8778], ["Hf", 0.3471, 0.4128, 0.9271], ["Hf", 0.2337, 0.2099, 0.8591], ["O", 0.6501, 0.3389, 0.6598], ["O", 0.2987, 0.4409, 0.7931], ["Ta", 0.6812, 0.8403, 0.9206], ["O", 0.5506, 0.5962, 0.8318], ["O", 0.5907, 0.4766, 0.7746], ["O", 0.3252, 0.9137, 0.8538], ["O", 0.673, 0.5043, 0.7161], ["O", 0.4831, 0.1851, 0.7082], ["O", 0.674, 0.8543, 0.659], ["O", 0.4784, 0.9898, 0.66], ["Ta", 0.1492, 0.8312, 0.8756], ["Ta", 0.1346, 0.4246, 0.8177], ["O", 0.8553, 0.4977, 0.8978], ["O", 0.8388, 0.6599, 0.9616], ["O", 0.5056, 0.8367, 0.7826], ["O", 0.3764, 0.6198, 0.9128], ["O", 0.4879, 0.9938, 0.9627], ["Hf", 0.981, 0.191, 0.9325], ["O", 0.3527, 0.988, 0.913]]}, "definitions": "The barrier for holes is the channel's valence edge less the insulator's, and that for electrons is the insulator's conduction edge less the channel's. By our own rule, the glass's valence edge passes over one filled level for every 20 anions, which in oxides usually puts it 0.2 to 0.7 eV under the highest, and with nitrogen can put it further. Its conduction edge passes over up to as many empty levels that are spread over fewer than ten atoms.", "run_times": ["r²SCAN and HSE06 on the channel's crystal (8 atoms): 8 s on 16 vCPUs (Intel Xeon).", "melt, quench and vibrations of the glass with PET-MAD, 6 runs (104 atoms): 1,465 to 3,469 s each on 4 vCPUs (AMD EPYC, Intel Xeon).", "r²SCAN relaxation of the glass in the DFT code, 6 runs (104 atoms): 164 to 480 s each on 16 vCPUs (AMD EPYC).", "levels of the glass in the DFT code, once with HSE06 and twice with dielectric-dependent PBE0, 6 runs (104 atoms): 425 to 805 s each on 16 vCPUs (AMD EPYC, Intel Xeon).", "melt and quench of the insulator on the channel with PET-MAD, 10 runs (265 atoms): 1,236 to 1,902 s each on 16 vCPUs (AMD EPYC).", "r²SCAN relaxation of the stack in the DFT code, 10 runs (361 atoms): 181 to 518 s each on 16 vCPUs (AMD EPYC)."]}